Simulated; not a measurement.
{"material": "amorphous SiO₂/largely crystalline HfO₂ with an oxide layer of 50% Al and 50% Dy", "family": "dipole layers between amorphous silica and largely crystalline hafnia", "design": {"dopant": "Al", "codopant": "Dy", "share": 50}, "added_cations_1e14_per_cm2": {"Al": 3.63, "Dy": 3.63}, "method": "Learned potentials made this structure. NEP89 quenched the two films, and PET-MAD relaxed them, and then, with every mass set to 25 u, melted the middle of the stack at 5000 K, held it at 3200 K for 4.5 ps, cooled it to 1400 K in 9 ps and then to 100 K, and relaxed it. r²SCAN in our DFT code at 500 eV (PAW, Γ point, dipole correction) then relaxed it for up to 12 steps, towards 0.12 eV/Å. Atoms tagged 0 stayed where the potentials put them, and those tagged 2 moved as one body. The undoped stacks' and crystalline oxides' values were calculated beforehand in our DFT code, with the same PAW files. A threshold shift is the vacuum step of a blank, which is the same stack with a layer of HfO₂, less this stack's. The learned potential is poor for open 4f shells, so it melted Y in place of Dy, and only the DFT relaxation tells the two apart. There Dy is trivalent, with its 4f electrons held in the core, so their levels are left out of the gap.", "check_against_measurements": "This method missed its check: for six elements, differences between mean shifts were 0.32 V off, where 0.25 was allowed and predicting no change gives 0.44. That supports a large change's direction, and not its size. The other quantities are unchecked. Measured with Al alone, in other stacks: +40 mV for each 10¹⁴/cm² (Suarez-Segovia et al., IEEE Electron Device Letters), and +0.12 V for 0.56 nm of its oxide (Zheng et al., IEEE Transactions on Electron Devices, 2022). Measured with Dy alone, in other stacks: about −0.25 V from a 1 nm cap, of which an unknown share reached the interface (Van Elshocht et al., Journal of Vacuum Science and Technology B 27, 209, 2009).", "limits": "There is no silicon channel, gate metal or fixed charge, and the layer was put at the interface by hand. The potentials have no explicit long-range electrostatics. PET-MAD's energies favour large dipoles more than r²SCAN's do, so it probably exaggerates differences between layers. The slab's free faces can set its gap. The melt's height is fixed by an assumed volume for each oxide, which the added thickness mostly repeats.", "note": "This is one small glass. Its step scatters from glass to glass by 0.6 to 1.2 V, depending on the layer, so only the mean of many is a prediction. A state's shares are as our DFT code divides it among the atoms, and another division would give other shares.", "caution": "Some of these results are doubtful; see the notes after them.", "zero_of_the_shifts": "The blank only adds HfO₂ to HfO₂, which should shift nothing, yet its vacuum step lies 0.26 ± 0.05 V from that of the stack with no layer, for an unknown cause. So the zero of these shifts is unsure by about that much, and those from the blank were mostly more negative than the measured ones. This layer's mean shift is negative from the blank and positive from the stack with no layer, so the calculation doesn't show which way it moves a threshold.", "threshold_shift_of_all_cells_V": {"mean": -0.203, "standard_error": 0.077, "cells": 127, "mean_from_the_stack_with_no_layer": 0.067}, "r2SCAN": {"vacuum_step_hafnia_less_silica_eV": -0.101, "slab_gap_eV": 4.087, "highest_filled_state_shares": {"Si": 0.0, "O": 0.95, "Hf": 0.04, "Al": 0.0, "Dy": 0.0}, "lowest_empty_state_shares": {"Si": 0.23, "O": 0.67, "Hf": 0.02, "Al": 0.06, "Dy": 0.02}, "threshold_shift_V": -1.765, "largest_force_left_eV_per_angstrom": 0.086, "dopants": {"Al": {"effective_coordination_number": 4.32, "oxygen_bond_angstrom": 1.829, "share_of_its_oxygens_on_Si": 0.5, "share_of_its_oxygens_on_Hf": 0.44}, "Dy": {"effective_coordination_number": 6.01, "oxygen_bond_angstrom": 2.292, "share_of_its_oxygens_on_Si": 0.41, "share_of_its_oxygens_on_Hf": 0.73}}, "Si_O_Si_bridges": 40, "oxygens_on_one_Si": 16, "O_O_bonds": 0}, "structure_from_the_learned_potentials": {"cell_angstrom": [10.5, 10.5, 29.0], "elements": "Si O O O O Si O Si O O O O O O O O Si O O O O Si Si O Si Si Si Si O O O O O O O O O Si O O O Si Si O O O Si O Si Si Si Si O O Si O O O O O O O Si Si O O Si Si O Si O O O O O O O Hf O O O O O O Hf Hf Hf Hf Hf Hf Hf O O Hf Hf Hf Hf Hf Hf Hf Hf Hf Hf O O O O O Hf O O O Hf O O Hf O O O O O O O O O O O O O Hf O O Hf O O O O O Hf O O O O O O Al Dy Dy O Dy O O Al O Dy O Al Al O O O O O O", "tags": "00000110011001011111111110001000100000011011111001110100100101001111111022111212111212111222212111111221221221112122111222122212221122221112211211111111111111111111", "positions_angstrom": [[9.438, 1.567, 7.409], [3.667, 6.087, 7.568], [10.252, 8.343, 5.788], [7.912, 2.169, 7.562], [0.241, 3.894, 8.69], [9.655, 7.054, 12.401], [0.477, 4.13, 14.704], [0.986, 3.529, 7.317], [6.335, 0.138, 7.323], [6.469, 4.639, 11.457], [5.657, 9.491, 10.333], [3.45, 8.221, 9.092], [4.907, 9.695, 5.432], [1.89, 2.582, 10.294], [9.073, 8.654, 8.288], [10.025, 8.828, 15.105], [8.617, 8.062, 14.815], [7.273, 0.944, 11.203], [0.84, 5.02, 10.791], [8.899, 0.437, 13.12], [0.482, 6.899, 13.299], [6.075, 7.973, 10.651], [8.668, 2.107, 17.109], [0.568, 1.284, 14.048], [10.07, 4.874, 9.741], [6.342, 1.71, 7.678], [2.511, 9.424, 8.502], [1.383, 8.343, 5.992], [6.451, 1.312, 13.674], [2.467, 2.821, 7.439], [5.47, 8.047, 7.372], [5.261, 2.635, 6.862], [8.184, 3.02, 12.643], [9.355, 0.16, 6.628], [1.267, 4.969, 6.642], [10.402, 2.577, 6.553], [9.43, 6.233, 9.028], [3.481, 10.419, 5.843], [10.253, 1.352, 8.803], [1.852, 10.442, 9.576], [5.398, 6.693, 9.644], [2.72, 5.62, 6.322], [4.898, 0.863, 13.431], [8.807, 4.023, 10.298], [5.741, 1.565, 9.244], [5.465, 7.225, 11.967], [2.129, 4.012, 11.113], [7.583, 8.795, 6.043], [6.082, 9.27, 6.508], [5.819, 0.633, 10.584], [7.738, 1.46, 12.68], [9.07, 7.689, 9.603], [2.229, 6.995, 5.558], [0.826, 9.521, 12.89], [9.071, 9.065, 6.699], [2.196, 9.582, 5.273], [3.752, 1.714, 14.199], [1.453, 8.596, 7.598], [3.56, 4.339, 5.655], [7.591, 7.784, 10.256], [3.37, 10.364, 7.484], [9.978, 7.804, 10.947], [4.518, 7.212, 8.381], [3.714, 2.834, 6.342], [0.158, 1.031, 11.345], [8.889, 5.608, 12.24], [0.007, 0.366, 12.811], [8.034, 4.338, 11.696], [3.532, 4.826, 10.824], [0.934, 1.262, 9.962], [4.72, 0.883, 11.786], [3.457, 1.497, 5.412], [0.252, 9.894, 21.7], [3.756, 2.12, 21.909], [8.644, 6.582, 15.495], [2.879, 3.958, 15.781], [5.544, 0.728, 19.695], [7.255, 0.648, 23.289], [3.227, 5.364, 17.934], [7.251, 9.894, 21.702], [0.479, 4.511, 17.668], [5.72, 3.42, 20.054], [8.647, 5.521, 18.974], [5.503, 7.055, 23.72], [5.617, 2.251, 18.375], [3.754, 0.647, 23.288], [1.931, 2.676, 14.462], [7.383, 10.159, 19.646], [9.939, 5.123, 16.019], [2.003, 8.486, 22.185], [9.004, 3.239, 22.205], [9.002, 4.613, 23.674], [2.005, 1.798, 23.724], [4.874, 5.575, 16.865], [5.504, 8.485, 22.185], [0.185, 9.021, 19.647], [0.093, 1.844, 19.647], [3.6, 0.245, 16.087], [6.852, 5.029, 19.48], [2.337, 3.56, 17.706], [3.541, 10.399, 19.699], [7.253, 5.905, 23.299], [3.753, 5.905, 23.299], [0.542, 9.299, 17.781], [9.003, 7.054, 23.72], [5.502, 9.859, 23.652], [6.904, 9.32, 17.843], [2.001, 4.613, 23.674], [5.504, 3.237, 22.206], [5.848, 6.492, 18.626], [5.49, 8.767, 19.987], [1.718, 0.703, 19.739], [0.253, 5.904, 23.298], [0.606, 6.955, 19.116], [3.751, 4.645, 21.72], [0.254, 0.648, 23.288], [3.638, 2.071, 18.233], [8.778, 8.483, 20.114], [9.332, 0.3, 19.674], [0.252, 4.646, 21.718], [5.503, 4.613, 23.673], [7.254, 4.647, 21.719], [2.226, 8.715, 20.062], [0.254, 2.123, 21.909], [9.006, 9.858, 23.653], [2.002, 7.054, 23.718], [2.113, 9.408, 15.583], [3.754, 7.368, 21.903], [0.252, 7.368, 21.901], [9.004, 8.484, 22.185], [7.23, 8.879, 15.197], [1.502, 3.479, 19.727], [2.005, 3.237, 22.205], [9.004, 1.797, 23.727], [7.253, 7.368, 21.902], [7.255, 2.123, 21.91], [10.218, 1.856, 17.645], [1.139, 6.541, 15.927], [10.487, 5.114, 19.562], [5.506, 1.797, 23.727], [2.005, 9.86, 23.653], [5.562, 0.826, 16.561], [9.263, 3.3, 20.139], [3.749, 9.893, 21.7], [2.046, 1.559, 16.273], [6.992, 10.27, 16.299], [2.082, 7.693, 17.492], [2.285, 5.66, 14.26], [6.117, 4.147, 17.636], [0.23, 0.145, 16.137], [4.756, 7.633, 16.704], [8.464, 0.776, 16.135], [5.514, 8.23, 18.276], [2.218, 3.758, 12.724], [5.009, 7.78, 14.298], [8.516, 7.926, 13.18], [1.262, 8.398, 14.182], [5.068, 5.553, 11.135], [2.916, 7.656, 13.864], [7.604, 1.714, 18.294], [4.668, 5.725, 14.881], [4.664, 9.985, 14.292], [3.716, 9.609, 17.858], [8.654, 3.541, 16.412]]}, "structure_after_r2SCAN": {"cell_angstrom": [10.5, 10.5, 29.0], "elements": "Si O O O O Si O Si O O O O O O O O Si O O O O Si Si O Si Si Si Si O O O O O O O O O Si O O O Si Si O O O Si O Si Si Si Si O O Si O O O O O O O Si Si O O Si Si O Si O O O O O O O Hf O O O O O O Hf Hf Hf Hf Hf Hf Hf O O Hf Hf Hf Hf Hf Hf Hf Hf Hf Hf O O O O O Hf O O O Hf O O Hf O O O O O O O O O O O O O Hf O O Hf O O O O O Hf O O O O O O Al Dy Dy O Dy O O Al O Dy O Al Al O O O O O O", "tags": "00000110011001011111111110001000100000011011111001110100100101001111111022111212111212111222212111111221221221112122111222122212221122221112211211111111111111111111", "positions_angstrom": [[9.438, 1.567, 7.409], [3.667, 6.087, 7.568], [10.252, 8.343, 5.788], [7.912, 2.169, 7.562], [0.241, 3.894, 8.69], [9.547, 7.176, 12.381], [0.424, 4.336, 14.676], [0.986, 3.529, 7.317], [6.335, 0.138, 7.323], [6.441, 4.672, 11.408], [5.677, 9.543, 10.357], [3.45, 8.221, 9.092], [4.907, 9.695, 5.432], [1.895, 2.606, 10.304], [9.073, 8.654, 8.288], [9.856, 9.048, 15.054], [8.457, 8.298, 14.728], [7.244, 1.044, 11.214], [0.842, 5.06, 10.763], [8.858, 0.564, 13.137], [0.338, 7.006, 13.306], [6.062, 8.007, 10.644], [8.498, 2.411, 16.952], [0.549, 1.476, 13.949], [10.07, 4.883, 9.739], [6.342, 1.71, 7.678], [2.511, 9.424, 8.502], [1.383, 8.343, 5.992], [6.373, 1.435, 13.654], [2.467, 2.821, 7.439], [5.47, 8.047, 7.372], [5.261, 2.635, 6.862], [8.152, 3.122, 12.668], [9.355, 0.16, 6.628], [1.267, 4.969, 6.642], [10.402, 2.577, 6.553], [9.43, 6.233, 9.028], [3.481, 10.419, 5.843], [10.253, 1.352, 8.803], [1.853, 10.458, 9.565], [5.394, 6.71, 9.638], [2.72, 5.62, 6.322], [4.808, 1.039, 13.381], [8.813, 4.047, 10.32], [5.732, 1.587, 9.226], [5.425, 7.264, 11.946], [2.129, 4.06, 11.091], [7.583, 8.795, 6.043], [6.082, 9.27, 6.508], [5.808, 0.692, 10.585], [7.691, 1.569, 12.693], [9.05, 7.69, 9.589], [2.229, 6.995, 5.558], [0.734, 9.617, 12.912], [9.071, 9.065, 6.699], [2.196, 9.582, 5.273], [3.681, 1.93, 14.117], [1.453, 8.596, 7.598], [3.56, 4.339, 5.655], [7.557, 7.778, 10.206], [3.37, 10.364, 7.484], [9.939, 7.872, 10.924], [4.518, 7.212, 8.381], [3.714, 2.834, 6.342], [0.106, 1.08, 11.304], [8.8, 5.723, 12.207], [-0.038, 0.479, 12.793], [8.004, 4.41, 11.686], [3.529, 4.853, 10.759], [0.938, 1.283, 9.96], [4.675, 0.992, 11.736], [3.457, 1.497, 5.412], [0.024, 10.302, 21.56], [3.528, 2.528, 21.768], [8.477, 6.824, 15.413], [2.821, 4.189, 15.8], [5.368, 1.063, 19.58], [7.027, 1.056, 23.148], [3.039, 5.668, 17.919], [7.023, 10.302, 21.561], [0.322, 4.839, 17.568], [5.524, 3.78, 19.911], [8.452, 5.876, 18.766], [5.275, 7.463, 23.579], [5.435, 2.572, 18.27], [3.526, 1.054, 23.147], [1.866, 2.882, 14.468], [7.159, 10.442, 19.502], [9.818, 5.39, 15.897], [1.775, 8.893, 22.044], [8.776, 3.646, 22.064], [8.774, 5.02, 23.533], [1.777, 2.206, 23.584], [4.653, 5.835, 16.76], [5.276, 8.893, 22.044], [-0.022, 9.388, 19.52], [-0.164, 2.176, 19.534], [3.462, 0.403, 15.971], [6.669, 5.384, 19.332], [2.178, 3.882, 17.735], [3.332, 10.801, 19.566], [7.025, 6.312, 23.158], [3.525, 6.313, 23.158], [0.357, 9.59, 17.658], [8.775, 7.462, 23.579], [5.274, 10.267, 23.511], [6.686, 9.613, 17.69], [1.773, 5.02, 23.533], [5.276, 3.644, 22.065], [5.621, 6.821, 18.493], [5.309, 9.097, 19.861], [1.45, 1.028, 19.556], [0.025, 6.312, 23.157], [0.407, 7.292, 19.004], [3.523, 5.052, 21.579], [0.026, 1.056, 23.147], [3.437, 2.347, 18.27], [8.562, 8.826, 19.975], [9.098, 0.637, 19.513], [0.024, 5.054, 21.577], [5.275, 5.021, 23.532], [7.026, 5.054, 21.578], [2.015, 9.086, 19.922], [0.026, 2.531, 21.768], [8.778, 10.265, 23.512], [1.774, 7.462, 23.577], [1.968, 9.574, 15.552], [3.526, 7.776, 21.762], [0.024, 7.776, 21.76], [8.776, 8.891, 22.044], [7.079, 9.141, 15.061], [1.288, 3.817, 19.666], [1.777, 3.645, 22.064], [8.776, 2.205, 23.586], [7.025, 7.775, 21.761], [7.027, 2.53, 21.769], [10.046, 2.169, 17.504], [1.041, 6.868, 15.785], [10.262, 5.473, 19.435], [5.278, 2.205, 23.586], [1.776, 10.267, 23.512], [5.374, 1.092, 16.442], [9.023, 3.678, 19.988], [3.521, 10.301, 21.559], [1.948, 1.722, 16.203], [6.818, 10.551, 16.154], [1.91, 7.994, 17.456], [2.214, 5.838, 14.185], [5.928, 4.459, 17.501], [0.066, 0.405, 16.03], [4.535, 7.891, 16.54], [8.298, 1.06, 16.004], [5.251, 8.571, 18.134], [2.197, 3.906, 12.704], [4.87, 7.962, 14.206], [8.396, 8.091, 13.089], [1.116, 8.493, 14.241], [5.042, 5.594, 11.129], [2.796, 7.836, 13.772], [7.416, 2.07, 18.131], [4.526, 5.912, 14.763], [4.518, 10.167, 14.22], [3.618, 9.839, 17.8], [8.506, 3.841, 16.24]]}, "notes_on_the_results": {"known_limit": "Where our DFT code holds a lanthanide's 4f shell in the core, it uses pslibrary's PAW files with an added f projector. That projector was set by agreement with VASP, so a repeat in VASP isn't wholly independent. "}, "run_times": ["melt and quench of 2 cells with the learned potential PET-MAD, 64 runs (164 atoms): 2,225 to 6,183 s each on 4 vCPUs (AMD EPYC, Intel Xeon).", "r²SCAN relaxation in our DFT code, 128 runs (164 atoms): 113 to 864 s each on 16 vCPUs (AMD EPYC, Intel Xeon).", "HSE06 single point in our DFT code, 4 runs (164 atoms): 510 to 821 s each on 16 vCPUs (AMD EPYC, Intel Xeon)."]}